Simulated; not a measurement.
{"formula": "CaCr2F12", "space_group": "P-1", "property": "band gap", "method": {"name": "HSE06, without phonons or spin–orbit coupling", "program": "dft", "known_error": "In our tests on 44 magnetic insulators of 3d metals, HSE06 missed the measured gap, mostly an edge of absorption, by 0.7 eV on average, and was usually too wide."}, "notes": ["The least direct gap is taken within one spin.", "HSE06's band edges were sought on its k-mesh, at points where the ground state's bands lie at or near their edges, and where its own levels pointed to a narrower gap. So a place that symmetry doesn't fix is usually taken from those bands, and is only rough.", "Excitations within a partly filled d shell can absorb light far below this gap.", "Coordinates of k are in the reciprocal axes of the conventional cell.", "The remaining notes are on the crystal's structure and ground state.", "r²SCAN+U+rVV10 can choose the wrong magnetic order, or give one to a crystal that really has none."], "caution": "The crystal's structure or ground state is in some doubt; see the notes after the results.", "structure": {"cell": {"a": 4.861, "b": 5.341, "c": 8.671, "alpha": 74.8, "beta": 90.55, "gamma": 64.96}, "sites": [["Ca", "1a", 0, 0, 0], ["Cr", "2i", 0.2441, 0.5215, 0.7241], ["F", "2i", 0.0161, 0.2752, 0.1542], ["F", "2i", -0.0031, 0.7358, 0.549], ["F", "2i", 0.0424, 0.2988, 0.7719], ["F", "2i", 0.4161, 0.7449, 0.7138], ["F", "2i", 0.4871, 0.2878, 0.6303], ["F", "2i", 0.5042, 0.718, 0.0821]], "relaxed_in": "r²SCAN+U+rVV10 (U = 1 eV on Cr)", "starting_structure": "a calculated one from the Materials Project"}, "values": {"band_gap_eV": 2.81, "gap_type": "indirect", "valence_top_at": "near k = (−0.43, 0.2, 0.45)", "conduction_bottom_at": "Γ", "least_direct_gap_eV": 2.86, "least_direct_gap_at": "near k = (0.51, 0.2, −0.44)", "sizes_of_the_largest_moments_within_atomic_spheres_μB": {"Cr": 0.84}}, "ground_state": {"method": "r²SCAN+U+rVV10", "program": "dft", "energy_above_hull_meV_per_atom": 0, "band_gap_eV": 0.85, "magnetic_order": "ferromagnetic", "kind_of_order_is_decided_in_this_method": false}, "notes_on_the_results": {"notes": ["Both edges belong to the majority spin.", "The remaining notes are on the crystal's structure and ground state.", "The magnetic order is undecided, since the lowest states are too close to rank with confidence."]}, "run_times": {"this_property": ["HSE06 single point with band energies (15 atoms, 48 k-points, bands at 7 k-points, spin-polarised): 83 s on 16 vCPUs (AMD EPYC)."]}}